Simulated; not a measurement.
{"formula": "ZnO", "space_group": "P6_3mc", "property": "point defect", "of": {"defect": "interstitial Na"}, "method": {"name": "r²SCAN supercell at one k-point, searched from several starting structures in PBEsol, corrected for its size, and set against HSE06's band edges, with the energies of the states that are stable or nearly so from a larger supercell of 140 atoms", "program": "VASP 6.6.1, with our DFT code for the band edges and the permittivity, and pydefect 0.10.1 for the correction", "known_error": "This sort of defect wasn't checked systematically, but donors' levels deeper than 0.1 eV were 0.4 eV from measured ones on average, and anion vacancies' 0.6 eV; formation energies were 0.5 eV off for Schottky and Frenkel pairs, nearly all in halides, and a like calculation of neutral oxygen vacancies was 0.8 eV off; those tests had no larger supercell."}, "notes": ["Charges from +1 to −1 were calculated, in a supercell of 72 atoms whose images lie 9.7 Å apart. There, at one mean-value k-point, away from Γ, VASP relaxed six defect structures with PBEsol, and then, with r²SCAN, the best at each charge that the defect held. A relaxation stops, often at its first step in the second functional, once it is predicted to gain under 4 meV more in the first or 8 meV in the second, and that gain is counted. One that runs out of steps may have up to 50 meV left. The size correction (after Kumagai and Oba) uses a static permittivity of 8.8 to 9.7 by axis.", "Only its likeliest places were calculated, so a lower one may have been missed. Only the nearest neighbours are listed, so longer bonds may be left out. HSE06 often makes so wide a gap too narrow, by a few tenths of an eV or, in the widest, by over 2 eV, so levels may lie further from one edge or both than is given, and one just inside the true gap may be missed. The edges' error also passes into the formation energies of charged states, and of those with a shallow or localised carrier.", "The remaining notes are on the crystal's structure and ground state.", "The gap of an oxide of Zn, Cd, In or tetravalent Sn in r²SCAN is often half the real one."], "structure": {"cell": {"a": 3.235, "c": 5.212}, "sites": [["Zn", "2b", "1/3", "2/3", 0], ["O", "2b", "1/3", "2/3", 0.3795]], "relaxed_in": "r²SCAN", "starting_structure": "a measured one from the Crystallography Open Database"}, "values": {"host_band_gap_eV": 2.53, "stable_charges": [1, 0], "transition_levels": [{"charges": "+1/0", "above_valence_band_eV": 2.49, "below_conduction_band_eV": 0.03, "kind": "shallow donor"}], "formation_energy_with_fermi_level_at_valence_band_top_eV": {"+1": -0.75, "0": 1.74}, "formation_energy_with_fermi_level_in_mid_gap_eV": 0.51, "growth_for_these_energies": {"favours_the_defect": "most", "chemical_potentials_from_elements_at_0_K_eV": {"Na": -0.66}, "in_equilibrium_with": ["solid NaZn₁₃ from the Materials Project", "solid Na₂Zn₂O₃ from the Materials Project"]}}, "ground_state": {"method": "r²SCAN", "program": "our DFT code", "energy_above_hull_meV_per_atom": 0, "magnetic_order": "none"}, "notes_on_the_results": {"notes": ["Aligned by the mean electrostatic potential, HSE06's valence-band top lies 0.92 eV below r²SCAN's, and its conduction-band bottom 0.38 eV above r²SCAN's, whose gap is 1.23 eV with the supercell's settings. Unless it is said below, a deep level stays put while those edges move, so its depth changes by that edge's shift.", "With r²SCAN, VASP also relaxed the states that are stable or nearly so in a larger supercell, of 140 atoms whose images lie 12.4 Å apart, and corrected them likewise. That changed their energies by −0.10 eV at +1. The results include those changes, while the structures and any other state's energy are the first cell's. Counting from the valence-band top, the first cell alone gave (+1/0) shallow, about 0.034 eV from the conduction-band bottom by a hydrogen-like model. A still larger cell might move the formation energy by up to as much again, either way.", "The level (+1/0) is shallow: no deeper state of its electron was found by a search that began in PBEsol, and a hydrogen-like model with a calculated band mass of 0.2 free-electron masses binds it by roughly 0.034 eV.", "At a charge of +1, it has 6 O at 2.13 to 2.35 Å and 3 Zn at 2.35 Å.", "From its element at 0 K, whatever else that would form, it costs 0.66 eV less.", "O₂ is taken as no richer than at 1000 K and 1 bar, and all else is at 0 K. With the Fermi level less than 0.75 eV above the valence-band top its energy is below zero, so it would form until it had pushed the Fermi level back.", "The functionals r²SCAN, HSE06 and DD-RSH-CAM agree that this defect can turn positive (a donor level), and that it is stable at a charge of +1 and 0. A level counts here however deep it is, and needn't dope the crystal. The one level that can be compared is (+1/0): r²SCAN, HSE06 and DD-RSH-CAM make it shallow by the same hydrogen-like model, and differ by 1% of the gap. These results aren't independent: each hybrid starts from r²SCAN's structures and spins and tries no other charge, and r²SCAN takes HSE06's band edges.", "Across a series of dopants between the atoms in this crystal, r²SCAN and HSE06 agree on the trend of the levels that both give as values. Among 7 dopants, 15 pairs of those levels have the same charges and lie at least 5% of the gap apart in some functional, and both put 15 of these pairs in the same order. That leaves out any level that one of them doesn't settle, on which they may agree less. On whether a dopant can turn positive, negative, both or neither anywhere in the gap, they agree for 7 of the 7 whose stable charges both give. DD-RSH-CAM has too few of those levels to be compared."]}, "run_times": {"this_property": ["Our DFT code, r²SCAN single point (4 atoms, 245 k-points): 4 s on 4 vCPUs (Intel Xeon Platinum 8488C).", "Our DFT code, HSE06 single point with band energies (4 atoms, 405 k-points, bands at 1 k-point): 16 s on 16 vCPUs (AMD EPYC).", "Our DFT code, r²SCAN single point with band energies (4 atoms, 486 k-points, bands at 4 k-points): 6 s on 4 vCPUs (Intel Xeon Platinum 8488C).", "Our DFT code, r²SCAN DFPT Γ-point phonons, permittivity and Born charges with their ground state (4 atoms, 600 k-points, further k-points of its own for the field's response): 44 s on 4 vCPUs (Intel Xeon).", "pydefect, finite-size charge corrections, 7 runs: 2 to 3 s each on 4 vCPUs (AMD EPYC), summing to 17 s.", "Its runs, timed or not, include those on the perfect crystal, and any on an element, but not those behind its hull of competing phases."]}}